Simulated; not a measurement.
{"formula": "Ag3SbSe4", "space_group": "Pmn2_1", "property": "band gap under pressure", "method": {"name": "r²SCAN+rVV10, from cells of slightly less and more volume with the shape and atoms relaxed, at 0 K", "program": "dft", "known_error": "In our tests of r²SCAN on nine mostly stiff crystals without moments, the gap's dE/d ln V was on average 1.0 eV from the measured one and its dE/dP 7 meV per GPa, though a soft crystal's error per GPa can be many times that."}, "notes": ["The slopes leave out spin–orbit coupling, which can change them.", "The remaining notes are on the crystal's structure and ground state.", "r²SCAN+rVV10 puts Cu's and Ag's filled d levels too high, so such a compound's gap is typically 0.6 to 1.1 eV too narrow, and can close."], "caution": "Some of these results are doubtful; see the notes after them.", "structure": {"cell": {"a": 8.137, "b": 7.531, "c": 6.805}, "sites": [["Ag", "2a", 0, 0.1641, 0], ["Ag", "4b", 0.203, 0.2804, 0.3669], ["Sb", "2a", 0, 0.8039, 0.3981], ["Se", "2a", 0, 0.0964, 0.5783], ["Se", "2a", 0, 0.8192, 0.0285], ["Se", "4b", 0.2454, 0.6238, 0.5025]], "relaxed_in": "r²SCAN+rVV10", "starting_structure": "a guess, made by putting other elements into another crystal's structure, and relaxing or resizing it with learned potentials"}, "values": {"gap_slope_with_pressure_meV_per_GPa": null, "gap_slope_with_log_volume_eV": null, "least_direct_gap_slope_with_log_volume_eV": null, "hydrostatic_bulk_modulus_GPa": 34.5}, "ground_state": {"method": "r²SCAN+rVV10", "program": "dft", "energy_above_hull_meV_per_atom": 46, "band_gap_eV": 0.34, "band_gap_with_spin_orbit_eV": 0.33, "magnetic_order": "none"}, "notes_on_the_results": {"notes": ["With 1% less and more volume (steps of 0.01 in ln V), and the shape and atoms relaxed, the pressure changes by +0.37 and −0.32 GPa, which is a bulk modulus of 34.5 GPa. Each 1% of volume changes a by 0.54%, b by 0.06% and c by 0.40%.", "The r²SCAN+rVV10 gap changes by +23 meV when squeezed and by −38 meV when stretched. Those make no single slope. The squeezed side alone gives a dE/d ln V of −2.34 eV and the stretched side −3.78, and neither counts as a result.", "The least direct gap changes by +29 meV when squeezed and by −38 meV when stretched. Those make no single slope. The squeezed side alone gives a dE/d ln V of −2.91 eV and the stretched side −3.78, and neither counts as a result.", "Its elastic constants didn't settle whether the structure is mechanically stable, and these results are for it with its symmetry kept.", "The remaining notes are on the crystal's structure and ground state.", "The crystal's relaxation moved far from the starting structure.", "The ground state's band edges weren't searched for again with spin–orbit coupling, so its gap with that may be too wide."]}, "run_times": {"this_property": ["r²SCAN+rVV10 relaxation in a fixed cell, 8 runs (16 atoms, 96 k-points): from 29 s (2 steps) to 56 s (5 steps) on 16 vCPUs (AMD EPYC), summing to 5.3 min.", "r²SCAN+rVV10 single point with band energies, 3 runs (16 atoms, 54 k-points, bands at 30 k-points): 14 to 17 s each on 16 vCPUs (AMD EPYC), summing to 48 s.", "Together these used 97 vCPU-minutes."]}}